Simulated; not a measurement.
{"formula": "C10H13NaO9", "space_group": "P-1", "property": "spin–orbit splittings at the band edges", "method": {"name": "r²SCAN with spin–orbit coupling", "program": "dft", "known_error": "In our tests on 11 semiconductors with no atom heavier than tellurium, r²SCAN's split-off energies were typically 5% under the measured ones (in Carrier and Wei, arXiv:cond-mat/0403409), while its gaps are usually too narrow, and its spin splittings have had only one test against measurement (Sakano et al., arXiv:1205.3005)."}, "notes": ["The bands, and so the gap, were made self-consistent with spin–orbit coupling, with no atom moved.", "The crystal has an inversion, which with time reversal keeps every level twofold, so no band's spins are split.", "Coordinates of k are in the reciprocal axes of the conventional cell.", "The remaining notes are on the crystal's structure and ground state.", "The gap in r²SCAN+rVV10 is typically 20 to 30% too narrow, by our tests."], "caution": "The crystal's structure or ground state is in some doubt; see the notes after the results.", "values": {"r²SCAN_gap_without_the_coupling_eV": 5.37, "r²SCAN_gap_with_the_coupling_eV": 5.37, "valence_top_at": "Γ", "conduction_bottom_at": "near k = (0.12, −0.4, 0.13)", "valence_spin_splitting_meV": 0, "valence_spin_splitting_coefficient_α_eV_Å": 0, "conduction_spin_splitting_meV": 0, "conduction_spin_splitting_coefficient_α_eV_Å": 0}, "structure": {"cell": {"a": 5.141, "b": 9.754, "c": 13.147, "alpha": 112.18, "beta": 96.4, "gamma": 103.27}, "sites": [["Na", "2i", 0.1623, 0.3756, 0.4792], ["H", "2i", 0.0852, 0.2315, 0.891], ["H", "2i", 0.1315, 0.8566, 0.4708], ["H", "2i", 0.1261, 0.1885, 0.628], ["H", "2i", 0.0829, 0.3429, 0.1043], ["H", "2i", 0.1111, 0.6515, 0.327], ["H", "2i", 0.1716, 0.6796, 0.1432], ["H", "2i", 0.1744, 0.8286, 0.8], ["H", "2i", 0.2626, 0.9313, 0.0487], ["H", "2i", 0.2999, 0.572, 0.9011], ["H", "2i", 0.2896, 0.2088, 0.0697], ["H", "2i", 0.5219, 0.8453, 0.0856], ["H", "2i", 0.4467, 0.12, 0.399], ["H", "2i", 0.4964, 0.5647, 0.1345], ["C", "2i", 0.1282, 0.7761, 0.1308], ["C", "2i", 0.1621, 0.0595, 0.2526], ["C", "2i", 0.2832, 0.3264, 0.1119], ["C", "2i", 0.3348, 0.6541, 0.7326], ["C", "2i", 0.3035, 0.936, 0.2191], ["C", "2i", 0.3317, 0.8723, 0.0965], ["C", "2i", 0.3528, 0.5245, 0.3136], ["C", "2i", 0.4736, 0.061, 0.6965], ["C", "2i", 0.4779, 0.545, 0.8716], ["C", "2i", 0.468, 0.4178, 0.23], ["O", "2i", -0.0191, 0.0571, 0.1798], ["O", "2i", 0.0098, 0.2298, 0.5892], ["O", "2i", 0.2018, 0.6043, 0.6359], ["O", "2i", 0.1767, 0.5741, 0.2668], ["O", "2i", 0.2376, 0.1616, 0.3541], ["O", "2i", 0.3143, 0.7738, 0.8168], ["O", "2i", 0.3522, 0.1598, 0.7187], ["O", "2i", 0.4147, 0.9457, 0.5961], ["O", "2i", 0.4059, 0.5614, 0.4153]], "relaxed_in": "r²SCAN+rVV10", "starting_structure": "a measured one from the Crystallography Open Database"}, "ground_state": {"method": "r²SCAN+rVV10", "program": "dft", "energy_above_hull_meV_per_atom": 167, "magnetic_order": "none"}, "notes_on_the_results": {"notes": ["Without the coupling, neither edge is a threefold level that lies clear of the other bands, so no split-off energy is given.", "The remaining notes are on the crystal's structure and ground state.", "The crystal's relaxation moved far from the starting structure.", "Its volume ends 7% smaller than in the measured structure from which it began. The calculation leaves out thermal and zero-point expansion."]}, "run_times": {"this_property": ["r²SCAN single point, 2 runs (66 atoms): 13 s (24 k-points) and 30 s (84 k-points) on 16 vCPUs (AMD EPYC).", "r²SCAN single point with band energies, 2 runs (66 atoms, 24 k-points): 19 s (bands at 37 k-points) and 41 s (bands at 110 k-points) on 16 vCPUs (AMD EPYC).", "r²SCAN+SOC single point with band energies (66 atoms, 24 k-points, with a search for the band edges over many further k-points): 46 s on 16 vCPUs (AMD EPYC).", "Together these used 40 vCPU-minutes."]}}